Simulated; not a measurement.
{"formula": "V4AuSnC2", "space_group": "P-6m2", "property": "relaxed structure and formation energy", "method": {"name": "r²SCAN", "program": "dft", "known_error": "On magnetic metals in our tests, it missed measured formation enthalpies by 0.08 eV per atom and volumes by 2% on average. Its competing phases and elements may have used any of our builds. Put on one zero, their energies agreed within 0.13 meV per atom in nine of ten, but about one magnetic run in fifty ended in another state."}, "notes": ["A learned potential took the relaxation's first steps, and DFT finished it. No distortion of lower symmetry was looked for, except any that an order of spins or orbitals brings, so the crystal may be unstable against one.", "The values with spin–orbit coupling rest on a further run, with no atom moved and the spins started along c. All the others leave it out.", "The hull is built from a list of measured and predicted phases of these elements, in the same method. Most of those were relaxed by a learned potential and then loosely by DFT, which in a few left the potential's cell as it was.", "In our tests the cohesive energies of 22 transition metals missed by 0.4 eV per atom on average, and a compound carries its elements' errors in proportion.", "The states at the Fermi level are averaged over about 0.1 eV.", "A label such as V1 counts that element's sites, in the structure's order.", "Our list of phases has no other structure of this formula, so none was compared.", "r²SCAN puts grey tin, the reference for Sn, about 0.1 eV per atom too far below white tin, the metal (against the real difference in Mehl et al., arXiv:2010.07168). So a metal's formation energy can be about 0.1 eV too high for each Sn atom, as our fit to measured intermetallics also finds, with a wide scatter. That changes its energy above the hull only where elemental Sn is a competing phase."], "caution": "Some of these results are doubtful; see the notes after them.", "structure": {"cell": {"a": 3.016, "c": 13.083}, "sites": [["V", "2g", 0, 0, 0.3269], ["V", "2h", "1/3", "2/3", 0.1678], ["Au", "1a", 0, 0, 0], ["Sn", "1d", "1/3", "2/3", 0.5], ["C", "2i", "2/3", "1/3", 0.2459]], "relaxed_in": "r²SCAN", "before_relaxation": {"source": "a calculated one from the Open Quantum Materials Database", "space_group": "P-6m2", "cell": {"a": 3.028, "c": 13.144}, "sites": [["V", "2g", 0, 0, 0.3276], ["V", "2h", "1/3", "2/3", 0.1696], ["Au", "1a", 0, 0, 0], ["Sn", "1d", "1/3", "2/3", 0.5], ["C", "2i", "2/3", "1/3", 0.2474]]}}, "values": {"formation_energy_eV_per_atom": -0.397, "energy_above_hull_meV_per_atom": 65, "cohesive_energy_eV_per_atom": 5.47, "band_gap_eV": 0.0, "states_at_fermi_level_per_eV_per_atom": 0.58, "unenhanced_sommerfeld_coefficient_mJ_per_K2_per_mol_of_atoms": 1.36, "density_g_per_cm3": 8.75, "volume_Å3_per_atom": 12.89, "magnetic_order": "antiferromagnetic", "kind_of_order_is_decided_in_this_method": false, "net_moment_μB_per_formula_unit": 0.0, "formation_energy_with_spin_orbit_eV_per_atom": -0.404, "band_gap_with_spin_orbit_eV": 0.0, "states_at_fermi_level_with_spin_orbit_per_eV_per_atom": 0.57, "dimensions_of_bonding": 3, "is_polar": false, "nearest_neighbours_Å": {"V–C": 2.02, "V–Au": 2.8, "V–Sn": 2.86}, "neighbours": {"V1": "3 C at 2.04 Å, 9 V (3 at 2.71 and 6 at 3.02 Å) and 3 Sn at 2.86 Å", "V2": "3 C at 2.02 Å, 9 V (3 at 2.71 and 6 at 3.02 Å) and 3 Au at 2.80 Å", "Au": "6 V at 2.80 Å and 6 Au at 3.02 Å [anticuboctahedron]", "Sn": "6 V at 2.86 Å and 6 Sn at 3.02 Å [anticuboctahedron]", "C": "6 V (3 at 2.02 and 3 at 2.04 Å) [CV₆ octahedron, angles 84 to 97°]"}, "lowest_mixture_of_other_formulas": [{"formula": "V2C", "space_group": "Pnma", "share_of_atoms": 0.75, "formation_energy_eV_per_atom": -0.572, "structure_is_by_analogy": true}, {"formula": "AuSn", "space_group": "P6_3/mmc", "share_of_atoms": 0.25, "formation_energy_eV_per_atom": -0.13, "structure_is_from": "the Materials Project"}], "energy_above_that_mixture_meV_per_atom": 65}, "notes_on_the_results": {"notes": ["Through its 3 C, each V shares edges with 3 V, and corners with 9 V (V–C–V 95 to 179°). That count leaves out Au and Sn.", "The formation energy is relative to bcc V, fcc Au, grey Sn and graphite.", "The V₂C in the mixture lies 9 meV per atom below a measured form, which is in space group Pbcn (COD 1533881).", "The magnetic order is undecided, since the lowest states are too close to rank with confidence. DFT often gives a metal weak moments that the real one lacks, so this one's may not be real."]}, "run_times": {"relaxation_and_ground_state": ["The learned potential PET-OMat, first guess at the structure, which DFT may not use (8 atoms): 16 s on 4 vCPUs (AMD EPYC).", "r²SCAN single point, 15 runs: from 7 s (8 atoms, 432 k-points, light settings) to 76 s (16 atoms, 288 k-points, spin-polarised, light settings) on 4 vCPUs, summing to 6.8 min.", "r²SCAN single point, 9 runs (16 atoms, spin-polarised): from 19 s (216 k-points, light settings) to 61 s (512 k-points) on 16 vCPUs (AMD EPYC), summing to 4.3 min.", "r²SCAN relaxation, 5 runs (spin-polarised): from 12 s (8 atoms, 432 k-points, 5 steps) to 25 s (16 atoms, 180 k-points, 5 steps) on 16 vCPUs (AMD EPYC), summing to 83 s.", "r²SCAN single point with band energies (16 atoms, 512 k-points, bands at 214 k-points, spin-polarised): 73 s on 16 vCPUs (AMD EPYC).", "r²SCAN single point with density of states (16 atoms, 120 k-points, 960-point k-mesh for the density of states, spin-polarised): 31 s on 16 vCPUs (AMD EPYC).", "r²SCAN+SOC single point with density of states (16 atoms, 120 k-points, 960-point k-mesh for the density of states): 90 s on 16 vCPUs (AMD EPYC).", "Together these used 2.8 vCPU-hours."]}}